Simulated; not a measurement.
{"formula": "La2Y2Ag", "space_group": "I4/mmm", "property": "plasma frequency and Fermi velocity", "method": {"name": "r²SCAN", "program": "The DFT code and BoltzTraP2 26.3.1", "known_error": "In our tests on 28 metals, its plasma frequencies missed the measured ones by 13% in the median and were mostly too high, most of all in the magnets Fe and FeSn, at 1.7 and 2.6 times the measured."}, "notes": ["BoltzTraP2 interpolated the bands from 335 irreducible k-points. The sums over the Fermi surface are at 300 K, without spin–orbit coupling. The plasma frequency is Drude's, unscreened. All electrons are taken to have one mean free path λ, which isn't calculated. Correlations that make electrons heavier are left out.", "These are the figures of the magnetic order that is given, and can change much with that order.", "The remaining notes are on the crystal's structure and ground state.", "r²SCAN can give a metal moments that are too large, or that the real one lacks, and can choose the wrong order."], "values": {"plasma_frequency_eV": 3.47, "rms_fermi_velocity_1e5_m_per_s": 3.97, "resistivity_times_mean_free_path_1e-16_ohm_m2": 17.2, "lowest_plasma_frequency_eV": 2.31, "highest_plasma_frequency_eV": 3.92, "resistivity_times_mean_free_path_along_best_axis_1e-16_ohm_m2": 13.8, "resistivity_times_mean_free_path_along_worst_axis_1e-16_ohm_m2": 33.6, "spin_polarisation_of_current_percent": -10}, "structure": {"cell": {"a": 3.692, "c": 22.902}, "sites": [["La", "4e", 0, 0, 0.1918], ["Y", "4e", 0, 0, 0.4227], ["Ag", "2a", 0, 0, 0]], "relaxed_in": "r²SCAN", "starting_structure": "a calculated one from the Alexandria database"}, "ground_state": {"method": "r²SCAN", "program": "dft", "energy_above_hull_meV_per_atom": 11, "magnetic_order": "ferromagnetic"}, "notes_on_the_results": {"notes": ["The plasma frequency is 3.92 eV in the ab plane and 2.31 along c, with a root mean square of 3.47.", "The resistivity times λ is 13.8 × 10⁻¹⁶ Ω m² in the ab plane and 33.6 along c, with a harmonic mean of 17.2.", "The mean plasma frequency is 2.33 eV for the majority spin and 2.57 eV for the minority spin, which add in squares. In these sums the two spins have 0.58 and 0.33 states per eV and atom, with root-mean-square velocities of 3.34 and 4.87 × 10⁵ m/s. With one relaxation time, the current's spin polarisation is 10%, in favour of the minority spin."]}, "run_times": {"this_property": ["r²SCAN single point with band energies, 5 runs (5 atoms, 800 k-points, spin-polarised): from 12 s (bands at 132 k-points) to 21 s (bands at 335 k-points) on 16 vCPUs (AMD EPYC), summing to 81 s.", "BoltzTraP2, band interpolation and Boltzmann transport, 3 runs (5 atoms): from 5 s (13 bands, 335 irreducible k-points) to 6 s (13 bands, 132 irreducible k-points) on 4 vCPUs (AMD EPYC), summing to 17 s.", "Together these used 23 vCPU-minutes."]}}